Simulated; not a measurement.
{"what": "The passage of one V atom through monolayer 1H-MoS₂ with a vacancy of one Mo and all its six S neighbours.", "series": ["Metals through monolayer 1H-MoS₂ with a vacancy of one Mo and all its six S neighbours (the metal changes)", "V through openings in monolayer 1H-MoS₂ (the opening changes)"], "method": "Plane-wave PAW DFT in our DFT code, with a smooth cutoff about 450 eV, Gaussian smearing of 0.01 eV, a dipole correction and a search for lower electronic states at each minimum and top. Structures, and every value that names no other method, are from r²SCAN+rVV10 on Γ alone, at its own lattice constant. The values of HSE06+rVV10, rev-vdW-DF2, RPBE are single points at those structures, and not their own minima or saddles. HSE06's rVV10 has our DFT code's own fitted damping. RPBE has no dispersion. Each value under energies includes the change that r²SCAN+rVV10 gave on a Γ-centred 3×3 k-mesh. The periodic cell is neutral, with one guest, and the sheet free-standing, with no substrate, metal film or field. Energies are static, with no zero-point or thermal terms, and with collinear spin and no spin–orbit coupling.", "search": "The learned potential PET-MAD-S 1.6 proposed the structures: it dropped the atom on up to ten spots of each face (or of one, where they're alike) and put it at 16 random places in the sheet, all within 3.8 Å of the defect's middle, and relaxed 9 ways through, of which 2 had their minima relaxed in DFT. The minima and tops given here were then relaxed in r²SCAN+rVV10, with every atom free and the cell fixed, the tops by a climbing elastic band. The atom was also dropped into the widest channel in r²SCAN+rVV10 itself. The path is the lowest over all those hops, which may be joined through copies by symmetry. Hops that looked far lower than the highest weren't climbed. No path was tried on which the atom stays behind in place of one of the sheet's, so a lower route may exist. The landings and the path were chosen on the coarser k-mesh. In choosing the deepest minimum, one more within 0.15 eV of the lowest was also compared on the finer one.", "lab_check": "The barriers are unchecked, as we found no measured one for a metal's passage through a known opening. Against related measurements, mostly on supported sheets or bulk crystals, r²SCAN+rVV10 missed two of our marks. Taking a top under the free atom's energy plus 0.3 eV as passable, it gave 4 of 5 reported outcomes (3 of them inferred with DFT's help), but not the only one that was blocked, Au at bilayer silica. For K on graphene it gave a binding 46% (0.46 eV) stronger, and a height just over 7% lower, than those on graphite, against marks of 25% and 7%. It met our marks on 6 bond lengths in graphene's holes (1.2% off on average; 4 are EXAFS fits of N-doped carbon powders) and on adatoms' sites and magnetism (5 of 6 right, but not Co's site).", "known_errors": "The search can miss a lower path or minimum. A second one, with other random starts and twice the effort, moved 5 of 58 random cases' barriers by over 0.1 eV: one down by 0.4 eV (53%), and four up by 8 to 14%. Another learned potential led DFT to a barrier over 0.1 eV lower in 2 of 27 (by 4 to 5%), and to such a deeper minimum in 1 of 28 (by 7% of its binding). Cells about twice as large moved 10 barriers by 0.05 eV on average (1.5% of their mean, but 45% of the smallest), and their binding energies by up to 7%, though the cases that depend most on the k-mesh weren't among them. In 4 cases VASP, on the same structures, differed by up to 0.02 eV in the barrier (at most 8%) and up to 0.13 eV in the binding energy (29% of that one).", "definitions": "A minimum counts if the guest has pulled none of the sheet's atoms from its place and lies within 4.6 Å of the defect's axis, or else only where no other was found. A landing is the lowest such one that an atom dropped from that side relaxed into, which can lie within the sheet, or at which the proposed paths stopped at over 2.1 Å from the middle on that side, if the way from there has the same top. A barrier is the path's top over that landing, so it leaves out the energy to get away again afterwards. The binding energy is the free atom's and the empty sheet's, less that of the deepest minimum that counts, which needn't lie on the path. A height is over the sheet's middle plane, as that lies about the atom. The solid metal is bcc V.", "empty_sheet": {"cell": "Mo26S48", "unstrained_lattice_constant_A": 3.172, "faces_are_alike": true, "widest_straight_channel_radius_to_the_nuclei_A": 3.09, "cell_moment_muB": {"r²SCAN+rVV10": 6.0, "HSE06+rVV10": 6.0, "rev-vdW-DF2": 6.0, "RPBE": 6.0}, "highest_filled_and_lowest_empty_level_from_the_upper_vacuum_eV": {"r²SCAN+rVV10": [-5.71, -5.42], "HSE06+rVV10": [-6.04, -5.33]}, "about": "This is the lowest form that was found from starts near the plain cut. One whose atoms have hopped to other sites could be lower.", "largest_move_as_the_opening_relaxed_A": 0.31}, "free_atom_moment_muB": {"r²SCAN+rVV10": 5.0, "HSE06+rVV10": 5.0, "rev-vdW-DF2": 5.0, "RPBE": 5.0}, "outcome": "From above the atom relaxes as far as it does from below, so no barrier was found on the way in. What holds it back is the depth of its minimum. Another drop stopped further out, at a height of 2.1 Å and 1.7 eV higher in r²SCAN+rVV10, and the hop in from there wasn't climbed. In r²SCAN+rVV10 the opening holds the atom 3.8 eV more tightly than the perfect sheet does, so getting away costs more than passing.", "energies": {"barrier_from_above_eV": {"r²SCAN+rVV10": 0.0}, "binding_energy_eV": {"r²SCAN+rVV10": 6.24, "HSE06+rVV10": 5.96, "rev-vdW-DF2": 6.46, "RPBE": 5.86}, "deepest_minimum_over_the_solid_metal_eV": {"r²SCAN+rVV10": -1.33}, "deepest_minimum_over_an_adatom_on_the_perfect_sheet_eV": {"r²SCAN+rVV10": -3.8, "HSE06+rVV10": -3.95, "rev-vdW-DF2": -3.8, "RPBE": -3.84}}, "agreement": {"binding_energy": "The 4 functionals span 0.60 eV (10% of r²SCAN+rVV10's value), and agree on the sign."}, "landing_from_above": {"height_A": -0.0, "nearest_neighbours_A": {"Mo": [3.0, 3.0, 3.0, 3.0, 3.0, 3.0]}, "guest_hirshfeld_moment_muB": 2.52, "guest_bader_charge_e": 0.82, "largest_move_of_a_sheet_atom_A": 0.15, "cell_moment_muB": {"r²SCAN+rVV10": 1.0, "HSE06+rVV10": 1.0, "rev-vdW-DF2": 1.0, "RPBE": 1.0}, "highest_filled_and_lowest_empty_level_from_the_upper_vacuum_eV": {"r²SCAN+rVV10": [-5.88, -5.58], "HSE06+rVV10": [-6.14, -5.4]}}, "lower_minimum_with_an_atom_of_the_sheet_out_of_its_place": {"under_the_deepest_that_counts_eV": 0.12, "height_A": 0.73, "from_the_axis_A": 0.78, "nearest_neighbours_A": {"S": [2.26, 2.43], "Mo": [2.5, 2.71, 2.88]}, "sheet_bonds_opened": ["Mo–S from 2.41 to 3.12 Å", "Mo–S from 2.51 to 4.64 Å"], "sheet_bonds_made": ["Mo–S from 4.69 to 2.49 Å"]}, "structures": {"about": "Cartesian positions in Å, from r²SCAN+rVV10, of the guest and of 24 of the sheet's atoms about its way.", "cell": [[14.276, 8.242, 0.0], [-14.276, 8.242, 0.0], [0.0, 0.0, 17.0]], "empty": ["Mo 3.09 -0.19 0.00", "S 4.68 -0.92 1.57", "S 4.68 -0.92 -1.57", "S -2.93 1.67 1.52", "S -2.93 1.67 -1.52", "Mo -1.41 2.75 0.00", "S -1.55 4.52 1.56", "S -1.55 4.52 -1.56", "Mo 1.41 2.75 0.00", "S 2.93 1.67 1.52", "S 2.93 1.67 -1.52", "S 1.55 4.52 1.56", "S 1.55 4.52 -1.56", "Mo -1.73 -2.60 0.00", "S 0.00 -3.36 1.51", "S 0.00 -3.36 -1.51", "Mo 1.73 -2.60 0.00", "S 3.16 -3.60 1.57", "S 3.16 -3.60 -1.57", "S -3.16 -3.60 1.57", "S -3.16 -3.60 -1.57", "S -4.68 -0.92 1.57", "S -4.68 -0.92 -1.56", "Mo -3.09 -0.19 0.00"], "landing_from_above": ["V 0.00 0.00 0.00", "Mo 3.00 -0.10 0.00", "S 4.64 -0.89 1.55", "S 4.64 -0.89 -1.55", "S -2.95 1.70 1.55", "S -2.95 1.70 -1.55", "Mo -1.41 2.65 0.00", "S -1.55 4.46 1.55", "S -1.55 4.46 -1.55", "Mo 1.41 2.65 0.00", "S 2.95 1.70 1.55", "S 2.95 1.70 -1.55", "S 1.55 4.46 1.55", "S 1.55 4.46 -1.55", "Mo -1.59 -2.54 0.00", "S 0.00 -3.40 1.55", "S 0.00 -3.40 -1.55", "Mo 1.59 -2.55 0.00", "S 3.09 -3.57 1.55", "S 3.09 -3.57 -1.55", "S -3.09 -3.57 1.55", "S -3.09 -3.57 -1.55", "S -4.64 -0.89 1.55", "S -4.64 -0.89 -1.55", "Mo -3.00 -0.10 0.00"]}, "run_times": ["relaxation with r²SCAN+rVV10 in our DFT code (3 atoms): 6 s on 8 vCPUs (AMD EPYC).", "starting structures, relaxed by the learned potential PET-MAD-S 1.6 (74 atoms): 49 s on 4 vCPUs (AMD EPYC).", "r²SCAN+rVV10 relaxations in our DFT code, with searches for lower electronic states, 28 runs (74 to 75 atoms): 299 to 2,639 s each on 16 vCPUs (AMD EPYC, AMD EPYC 9755, Intel Xeon).", "a search for resting places and paths, by the learned potential PET-MAD-S 1.6 (75 atoms): 470 s on 8 vCPUs (Intel Xeon).", "single points in our DFT code, with searches for lower electronic states, by r²SCAN+rVV10, rev-vdW-DF2, RPBE, 4 runs (1 to 75 atoms): 73 to 1,151 s each on 16 vCPUs (AMD EPYC, AMD EPYC 9755, Intel Xeon).", "HSE06+rVV10 single point in our DFT code, started from r²SCAN+rVV10's, with searches for lower electronic states (75 atoms): 31 s on one H100.", "HSE06+rVV10 single point in our DFT code, started from r²SCAN+rVV10's, with searches for lower electronic states, 2 runs (1 to 74 atoms): 24 to 161 s each on one H200.", "r²SCAN+rVV10 relaxation of the solid metal in our DFT code (1 atoms): 11 s on 8 vCPUs (AMD EPYC)."]}